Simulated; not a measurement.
{"material": "amorphous SiO₂/largely crystalline HfO₂ with an oxide layer of Zr, at 3.6×10¹⁴ cations/cm²", "family": "thinner and thicker dipole layers between amorphous silica and largely crystalline hafnia", "design": {"dopant": "Zr", "codopant": null, "share": 50, "cations": 4}, "added_cations_1e14_per_cm2": {"Zr": 3.63}, "method": "Learned potentials made this structure. NEP89 quenched the two films, and PET-MAD relaxed them, and then, with every mass set to 25 u, melted the middle of the stack at 5000 K, held it at 3200 K for 4.5 ps, cooled it to 1400 K in 9 ps and then to 100 K, and relaxed it. r²SCAN at 500 eV (PAW, Γ point, dipole correction) then relaxed it for up to 12 steps, towards 0.12 eV/Å. Atoms tagged 0 stayed where the potentials put them, and those tagged 2 moved as one body. The undoped stacks' and crystalline oxides' values were calculated beforehand in the DFT code, with the same PAW files. A threshold shift is the vacuum step of a blank, which is the same stack with a layer of HfO₂, less this stack's. The blank's layer has as many cations as this one. What HSE06 adds to the blank is taken from a blank with eight. No cell was tested for whether bonds still join the silica to the hafnia.", "check_against_measurements": "At this dose the method failed its check. With La, Al and Y, mean shifts from the blank were 0.165 V off, where predicting no shift gives 0.166, though the three came out in the measured order. From the stack with no layer, which wasn't the check's zero, they were 0.05 V off. The measured values were interpolated or scaled from other doses, and the other elements and quantities are unchecked at this one. No measured shift was compared for Zr.", "limits": "There is no silicon channel, gate metal or fixed charge, and the layer was put at the interface by hand. The potentials have no explicit long-range electrostatics. PET-MAD's energies favour large dipoles more than r²SCAN's do, so it probably exaggerates differences between layers. The slab's free faces can set its gap. The melt's height is fixed by an assumed volume for each oxide, which the added thickness mostly repeats.", "note": "This is one small glass. Its step scatters from glass to glass by 0.6 to 1.2 V, depending on the layer, so only the mean of many is a prediction. A state's shares are as the DFT code divides it among the atoms, and another division would give other shares.", "zero_of_the_shifts": "The blank only adds HfO₂ to HfO₂, which should shift nothing, yet its vacuum step lies 0.21 ± 0.05 V from that of the stack with no layer, for an unknown cause. So the zero of these shifts is unsure by about that much, and those from the blank were mostly more negative than the measured ones. This layer's mean shift is negative from the blank and positive from the stack with no layer, so the calculation doesn't show which way it moves a threshold.", "threshold_shift_of_all_cells_V": {"mean": -0.005, "standard_error": 0.066, "cells": 126, "mean_from_the_stack_with_no_layer": 0.207}, "r2SCAN": {"vacuum_step_hafnia_less_silica_eV": -2.099, "slab_gap_eV": 3.671, "highest_filled_state_shares": {"Si": 0.02, "O": 0.95, "Hf": 0.01, "Zr": 0.02}, "lowest_empty_state_shares": {"Si": 0.0, "O": 0.39, "Hf": 0.59, "Zr": 0.02}, "threshold_shift_V": 0.568, "largest_force_left_eV_per_angstrom": 0.212, "dopants": {"Zr": {"effective_coordination_number": 4.95, "oxygen_bond_angstrom": 2.067, "share_of_its_oxygens_on_Si": 0.42, "share_of_its_oxygens_on_Hf": 0.63}}, "Si_O_Si_bridges": 41, "oxygens_on_one_Si": 14, "O_O_bonds": 0}, "structure_from_the_learned_potentials": {"cell_angstrom": [10.5, 10.5, 27.0], "elements": "Si O O Si O O O O O O O O O O Si O O O O Si O Si O Si O O O Si O O Si O Si Si O O O O O Si O O Si Si Si Si Si O O O O O O Si Si O O O Si Si Si Si O O O O O O Si Si O O O O Hf O O Hf Hf O O Hf O O O O O Hf Hf O O Hf Hf O O Hf O O O O O Hf O O O Hf Hf Hf O O Hf O O O Hf O O O O O O O O Hf O Hf Hf Hf Hf O O O O O O O O Hf Hf Hf Hf O O O Zr O O O Zr O Zr O O O O Zr", "tags": "100111110011010010000000101011011001100100010100000110010011110011111001221221222221111112221121211121212221121212221122112211212111221212221111111111111111", "positions_angstrom": [[5.494, 5.253, 9.688], [6.033, 1.217, 6.066], [3.886, 8.082, 8.382], [5.888, 4.756, 14.062], [1.309, 0.155, 11.326], [9.589, 7.906, 10.418], [0.023, 0.821, 9.074], [6.838, 4.433, 9.975], [4.447, 2.524, 7.792], [1.002, 2.716, 5.029], [2.337, 4.512, 12.3], [7.741, 2.437, 11.445], [8.086, 0.843, 7.752], [1.503, 7.714, 9.521], [3.244, 1.565, 8.322], [6.092, 9.52, 7.598], [0.659, 6.4, 11.752], [9.304, 9.105, 7.801], [6.905, 5.936, 5.794], [1.547, 9.244, 5.633], [5.449, 5.414, 8.045], [9.769, 4.477, 8.262], [0.288, 3.91, 7.161], [2.596, 6.413, 5.756], [6.769, 1.157, 13.492], [10.462, 9.365, 5.354], [8.402, 10.17, 10.05], [6.982, 0.121, 6.768], [1.858, 4.133, 15.759], [4.309, 4.382, 10.465], [2.14, 1.703, 5.644], [9.009, 4.66, 11.468], [5.791, 8.13, 11.139], [4.805, 9.402, 8.569], [7.857, 9.764, 5.7], [9.027, 3.355, 9.158], [6.709, 6.13, 14.346], [8.753, 5.523, 7.571], [1.642, 5.239, 5.158], [3.877, 4.169, 12.053], [5.622, 3.816, 5.893], [9.032, 7.354, 5.737], [8.516, 5.862, 6.007], [7.73, 2.374, 13.063], [4.952, 2.414, 6.242], [1.028, 1.356, 10.275], [9.152, 8.893, 6.165], [4.192, 6.049, 5.736], [2.104, 0.169, 5.092], [2.278, 7.878, 5.051], [9.487, 4.816, 5.146], [2.486, 1.87, 9.716], [9.402, 9.819, 12.44], [5.515, 5.344, 6.409], [2.284, 7.912, 8.133], [5.306, 9.325, 10.118], [2.138, 6.531, 7.311], [2.01, 1.713, 7.28], [9.151, 0.011, 8.675], [8.728, 9.052, 11.178], [0.305, 6.861, 10.235], [8.155, 3.713, 10.509], [3.814, 0.082, 8.16], [1.738, 9.137, 7.236], [0.06, 5.495, 9.336], [9.255, 2.168, 13.676], [5.586, 6.731, 10.334], [4.052, 2.824, 13.023], [6.215, 0.802, 14.955], [0.465, 4.179, 5.571], [3.65, 2.209, 5.294], [5.056, 8.138, 12.569], [7.325, 9.994, 21.905], [2.077, 2.983, 21.922], [6.915, 8.219, 17.662], [2.077, 9.988, 21.91], [4.52, 6.48, 21.971], [8.526, 6.175, 15.532], [5.95, 2.983, 20.43], [9.764, 2.987, 21.968], [7.324, 2.99, 21.898], [0.704, 9.988, 20.438], [9.766, 6.49, 21.962], [1.793, 8.385, 16.677], [5.598, 9.846, 14.833], [6.209, 10.284, 18.244], [4.999, 1.734, 15.604], [8.05, 0.901, 17.866], [8.557, 4.612, 18.159], [2.077, 6.49, 21.921], [4.521, 2.978, 21.966], [0.706, 2.989, 20.447], [1.89, 4.765, 17.71], [7.371, 1.053, 16.059], [10.09, 4.738, 20.153], [4.502, 1.43, 17.606], [2.113, 8.236, 19.958], [1.335, 2.327, 14.058], [2.712, 1.426, 16.337], [0.375, 2.443, 11.335], [7.361, 8.237, 19.953], [10.298, 8.132, 17.547], [10.088, 8.239, 20.147], [0.81, 6.483, 18.354], [2.116, 4.74, 19.965], [8.619, 8.238, 21.535], [3.369, 1.23, 21.543], [3.337, 8.261, 17.924], [10.261, 1.491, 16.522], [7.363, 4.746, 19.949], [3.214, 2.829, 14.859], [4.52, 9.98, 21.969], [1.248, 9.897, 14.127], [9.766, 9.988, 21.961], [8.616, 1.238, 21.532], [7.36, 1.239, 19.947], [7.354, 7.879, 15.766], [6.064, 6.409, 18.389], [10.089, 1.241, 20.148], [4.833, 1.231, 20.147], [3.619, 3.393, 17.681], [3.497, 6.029, 17.704], [4.838, 4.734, 20.156], [3.369, 8.23, 21.544], [5.923, 2.906, 18.286], [5.194, 4.742, 17.43], [8.616, 4.738, 21.535], [0.292, 0.689, 12.918], [5.951, 9.984, 20.436], [1.009, 3.028, 18.387], [4.866, 4.429, 15.357], [9.966, 4.701, 16.719], [2.113, 1.243, 19.959], [4.837, 8.232, 20.153], [10.166, 7.502, 15.568], [7.326, 6.489, 21.914], [4.97, 8.215, 16.876], [0.707, 6.489, 20.444], [5.956, 6.484, 20.441], [3.372, 4.731, 21.549], [1.32, 1.145, 17.699], [8.711, 2.731, 18.315], [8.675, 6.816, 17.691], [4.951, 5.157, 12.817], [0.304, 4.492, 12.293], [7.337, 8.352, 11.575], [9.88, 4.886, 14.158], [7.043, 3.66, 13.798], [5.364, 7.943, 14.515], [3.444, 10.28, 18.142], [10.425, 3.187, 15.298], [0.626, 9.894, 18.379], [7.267, 4.825, 16.654], [3.386, 7.528, 14.644], [8.684, 9.467, 17.738], [1.544, 8.105, 14.68]]}, "structure_after_r2SCAN": {"cell_angstrom": [10.5, 10.5, 27.0], "elements": "Si O O Si O O O O O O O O O O Si O O O O Si O Si O Si O O O Si O O Si O Si Si O O O O O Si O O Si Si Si Si Si O O O O O O Si Si O O O Si Si Si Si O O O O O O Si Si O O O O Hf O O Hf Hf O O Hf O O O O O Hf Hf O O Hf Hf O O Hf O O O O O Hf O O O Hf Hf Hf O O Hf O O O Hf O O O O O O O O Hf O Hf Hf Hf Hf O O O O O O O O Hf Hf Hf Hf O O O Zr O O O Zr O Zr O O O O Zr", "tags": "100111110011010010000000101011011001100100010100000110010011110011111001221221222221111112221121211121212221121212221122112211212111221212221111111111111111", "positions_angstrom": [[5.346, 5.081, 9.623], [6.033, 1.217, 6.066], [3.886, 8.082, 8.382], [5.957, 4.144, 13.571], [1.088, 0.109, 11.208], [9.444, 7.628, 10.221], [-0.019, 0.813, 8.971], [6.542, 4.057, 9.965], [4.447, 2.524, 7.792], [1.002, 2.716, 5.029], [2.247, 4.465, 12.221], [7.912, 2.082, 11.061], [8.086, 0.843, 7.752], [1.482, 7.708, 9.519], [3.244, 1.565, 8.322], [6.092, 9.52, 7.598], [0.682, 6.468, 11.786], [9.304, 9.105, 7.801], [6.905, 5.936, 5.794], [1.547, 9.244, 5.633], [5.449, 5.414, 8.045], [9.769, 4.477, 8.262], [0.288, 3.91, 7.161], [2.596, 6.413, 5.756], [6.907, 0.464, 12.927], [10.462, 9.365, 5.354], [8.46, 10.016, 10.076], [6.982, 0.121, 6.768], [2.014, 3.47, 15.173], [3.988, 4.307, 10.17], [2.14, 1.703, 5.644], [8.749, 4.582, 11.328], [5.689, 7.958, 11.016], [4.805, 9.402, 8.569], [7.857, 9.764, 5.7], [8.904, 3.358, 8.998], [6.79, 5.506, 13.841], [8.753, 5.523, 7.571], [1.642, 5.239, 5.158], [3.691, 3.919, 11.755], [5.622, 3.816, 5.893], [9.032, 7.354, 5.737], [8.516, 5.862, 6.007], [7.844, 1.757, 12.632], [4.952, 2.414, 6.242], [0.964, 1.34, 10.168], [9.152, 8.893, 6.165], [4.192, 6.049, 5.736], [2.104, 0.169, 5.092], [2.278, 7.878, 5.051], [9.487, 4.816, 5.146], [2.496, 1.75, 9.73], [9.391, 9.202, 12.418], [5.515, 5.344, 6.409], [2.284, 7.912, 8.133], [5.318, 9.254, 10.093], [2.138, 6.531, 7.311], [2.01, 1.713, 7.28], [9.12, -0.021, 8.678], [8.64, 8.751, 11.074], [0.32, 6.83, 10.221], [8.008, 3.552, 10.351], [3.814, 0.082, 8.16], [1.738, 9.137, 7.236], [0.126, 5.342, 9.473], [9.323, 1.506, 13.319], [5.52, 6.546, 10.262], [3.861, 2.456, 12.498], [6.383, 0.125, 14.415], [0.465, 4.179, 5.571], [3.65, 2.209, 5.294], [4.855, 7.908, 12.369], [7.541, 9.137, 21.304], [2.293, 2.126, 21.321], [7.093, 7.442, 17.112], [2.293, 9.13, 21.309], [4.736, 5.623, 21.37], [8.594, 5.518, 14.938], [6.166, 2.126, 19.83], [9.98, 2.13, 21.367], [7.54, 2.133, 21.298], [0.92, 9.131, 19.838], [9.982, 5.633, 21.361], [1.925, 7.471, 16.003], [5.675, 9.221, 14.575], [6.406, 9.464, 17.636], [5.233, 1.154, 15.002], [8.284, 0.091, 17.261], [8.726, 3.812, 17.551], [2.293, 5.633, 21.32], [4.737, 2.121, 21.365], [0.922, 2.132, 19.846], [2.011, 3.936, 17.148], [7.58, 0.35, 15.484], [10.306, 3.88, 19.552], [4.735, 0.546, 16.957], [2.329, 7.378, 19.358], [1.476, 1.527, 13.711], [2.962, 0.547, 15.718], [0.374, 2.644, 10.914], [7.577, 7.38, 19.353], [10.507, 7.314, 16.893], [10.304, 7.382, 19.546], [1.022, 5.71, 17.78], [2.332, 3.883, 19.365], [8.835, 7.381, 20.935], [3.585, 0.373, 20.943], [3.392, 7.384, 17.291], [10.509, 0.598, 15.864], [7.579, 3.888, 19.349], [3.364, 2.151, 14.424], [4.736, 9.123, 21.368], [1.572, 8.918, 13.605], [9.982, 9.131, 21.361], [8.832, 0.381, 20.932], [7.576, 0.381, 19.346], [7.505, 7.248, 15.21], [6.313, 5.552, 17.788], [10.305, 0.384, 19.548], [5.049, 0.374, 19.546], [3.787, 2.558, 16.949], [3.665, 5.191, 17.194], [5.054, 3.877, 19.555], [3.585, 7.373, 20.943], [6.081, 2.078, 17.704], [5.343, 3.929, 16.87], [8.832, 3.88, 20.935], [0.395, -0.135, 12.975], [6.167, 9.127, 19.835], [1.259, 2.123, 17.792], [4.976, 3.785, 14.851], [10.349, 3.845, 16.378], [2.329, 0.386, 19.358], [5.053, 7.374, 19.552], [10.295, 6.725, 14.925], [7.542, 5.632, 21.314], [5.126, 7.352, 16.351], [0.923, 5.631, 19.843], [6.172, 5.627, 19.84], [3.588, 3.874, 20.948], [1.572, 0.26, 17.074], [8.923, 1.921, 17.692], [8.855, 6.007, 17.036], [4.986, 4.685, 12.415], [0.199, 4.364, 11.834], [7.234, 8.101, 11.478], [9.926, 4.227, 13.754], [7.048, 2.994, 13.331], [5.425, 7.284, 14.158], [3.617, 9.426, 17.509], [10.576, 2.495, 14.811], [0.873, 9.022, 17.778], [7.518, 3.997, 15.998], [3.537, 6.568, 14.215], [8.902, 8.662, 17.156], [1.685, 7.033, 13.87]]}, "run_times": ["melt and quench of 2 cells with the learned potential PET-MAD, 64 runs (156 atoms): 1,876 to 5,556 s each on 4 vCPUs (AMD EPYC, Intel Xeon).", "r²SCAN relaxation, 128 runs (156 atoms): 100 to 693 s each on 16 vCPUs (AMD EPYC, Intel Xeon).", "HSE06 single point, 4 runs (156 atoms): 367 to 879 s each on 16 vCPUs (AMD EPYC, Intel Xeon)."]}